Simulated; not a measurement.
{"formula": "Sr5MgGa4", "space_group": "P4/mmm", "property": "Bader charges", "method": {"name": "r²SCAN, with Bader's analysis of the density", "program": "our DFT code", "known_error": "In our tests on over 100 crystals, our DFT code's and VASP's mean charges of an element differed by 0.01 e in the median, and by about 0.3 e at most, in perchlorates, where our DFT code's match a calculation with all the electrons."}, "notes": ["Sites are numbered by element in the order of the structure's list, and are given only where an element's atoms differ by 0.05 e or more.", "A Bader charge is not an oxidation state: in a salt it's usually smaller, and in an alloy it also counts how the atoms share the space.", "Our own script averages the atoms' charges, and gives any maximum of the density on a bond between two like atoms of a non-metal or metalloid to those atoms.", "Electrons between the atoms, as in an electride, count as an atom's unless the density has a maximum there."], "structure": {"cell": {"a": 3.893, "c": 20.183}, "sites": [["Sr", "1a", 0, 0, 0], ["Sr", "2g", 0, 0, 0.1914], ["Sr", "2g", 0, 0, 0.3807], ["Mg", "1d", 0.5, 0.5, 0.5], ["Ga", "2h", 0.5, 0.5, 0.0959], ["Ga", "2h", 0.5, 0.5, 0.2886]], "relaxed_in": "r²SCAN", "starting_structure": "a calculated one from the Alexandria database"}, "values": {"mean_charges_e": {"Sr": 1.24, "Mg": -0.82, "Ga": -1.35}, "charges_of_unlike_sites_e": {"Sr1": 1.27, "Sr2": 1.27, "Sr3": 1.2, "Ga1": -1.27, "Ga2": -1.43}, "mean_basin_volumes_Å3": {"Sr": 21.9, "Mg": 43.4, "Ga": 38.3}}, "ground_state": {"method": "r²SCAN", "program": "our DFT code", "energy_above_hull_meV_per_atom": 103, "magnetic_order": "none"}, "run_times": {"this_property": ["Our DFT code, r²SCAN single point with Bader charges (10 atoms, 324 k-points): 53 s on 4 vCPUs (Intel Xeon)."]}}